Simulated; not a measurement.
{"formula": "Fe3O2(PO4)2", "space_group": "P2_1/c", "property": "a calculation that gave no result", "of": {"calculation": "magnetocrystalline anisotropy", "settings": {"functional": "r2SCAN", "self-consistent": false}}, "method": {"name": "magnetocrystalline anisotropy, for the crystal as relaxed in r²SCAN+U (U = 2.5 eV on Fe)", "program": "dft"}, "notes": ["The remaining notes are on the crystal's structure and ground state.", "In our tests on oxides, the gap in r²SCAN with a U missed measured ones by 0.5 eV on average, and was about as often too wide as too narrow.", "r²SCAN+U can choose the wrong magnetic order, or give one to a crystal that really has none."], "caution": "The crystal's structure or ground state is in some doubt; see the notes after the results.", "structure": {"cell": {"a": 7.351, "b": 7.249, "c": 7.329, "beta": 118.24}, "sites": [["Fe", "2a", 0, 0, 0], ["Fe", "4e", 0.2583, 0.2226, 0.774], ["P", "4e", 0.2541, 0.633, 0.9935], ["O", "4e", 0.0715, 0.7285, 0.4069], ["O", "4e", 0.2124, 0.5093, 0.8054], ["O", "4e", 0.2004, 0.1468, -0.0044], ["O", "4e", 0.252, 0.5168, 0.1646], ["O", "4e", 0.4527, 0.7406, 0.0668]], "relaxed_in": "r²SCAN+U (U = 2.5 eV on Fe)", "starting_structure": "a calculated one from the Materials Project"}, "ground_state": {"method": "r²SCAN+U", "program": "dft", "energy_above_hull_meV_per_atom": 59, "magnetic_order": "antiferromagnetic"}, "notes_on_the_results": {"notes": ["The anisotropy is not settled, since the spins' response to spin–orbit coupling comes out unstable. An unstable response may be the method's fault, or the calculated collinear order may be no minimum.", "The remaining notes are on the crystal's structure and ground state.", "Learned potentials relaxed some other structures of this formula and put them higher, and DFT didn't calculate them, so one may still be lower.", "In its magnetic order, a distortion shifts atoms by up to 0.02 Å, which is averaged out in the structure that is given."]}, "run_times": {"this_calculation": ["r²SCAN single point with force-theorem magnetic anisotropy, stopped by an error, 3 runs (30 atoms, 36 k-points, spin-polarised): 1.8 to 2.8 min each on 16 vCPUs (AMD EPYC), summing to 6.5 min."]}}